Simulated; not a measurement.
{"formula": "CaSnSe2", "space_group": "P4/nmm", "property": "Bader charges", "method": {"name": "r²SCAN+rVV10, with Bader's analysis of the density", "program": "our DFT code", "known_error": "In our tests on over 100 crystals, our DFT code's and VASP's mean charges of an element differed by 0.01 e in the median, and by about 0.3 e at most, in perchlorates, where our DFT code's match a calculation with all the electrons."}, "notes": ["Sites are numbered by element in the order of the structure's list, and are given only where an element's atoms differ by 0.05 e or more.", "A Bader charge is not an oxidation state: in a salt it's usually smaller, and in an alloy it also counts how the atoms share the space.", "Our own script averages the atoms' charges, and gives any maximum of the density on a bond between two like atoms of a non-metal or metalloid to those atoms.", "The values leave out spin–orbit coupling."], "caution": "The crystal's structure or ground state is in some doubt; see the notes after the results.", "values": {"mean_charges_e": {"Ca": 1.5, "Sn": 0.93, "Se": -1.21}, "charges_of_unlike_sites_e": {"Se1": -1.02, "Se2": -1.41}, "mean_basin_volumes_Å3": {"Ca": 14.0, "Sn": 23.4, "Se": 34.3}}, "structure": {"origin_choice": 2, "cell": {"a": 4.209, "c": 11.978}, "sites": [["Ca", "2c", 0.25, 0.25, 0.1247], ["Sn", "2c", 0.25, 0.25, 0.6275], ["Se", "2c", 0.25, 0.25, 0.3702], ["Se", "2c", 0.25, 0.25, 0.8766]], "relaxed_in": "r²SCAN+rVV10", "starting_structure": "a calculated one from the Open Quantum Materials Database"}, "ground_state": {"method": "r²SCAN+rVV10", "program": "our DFT code", "energy_above_hull_meV_per_atom": 40, "magnetic_order": "none"}, "notes_on_the_results": {"notes": ["The remaining notes are on the crystal's structure and ground state.", "The crystal's relaxation began in space group P2_1/m with 8 atoms in the primitive cell, and ended within 0.03 Å of the higher symmetry of space group P4/nmm.", "Another structure of this formula, one from Alexandria in space group P4/mmm, lies 16 meV per atom below the crystal.", "In r²SCAN+rVV10, a gap as narrow as this crystal's is often half the real one, or less."]}, "run_times": {"this_property": ["Our DFT code, r²SCAN+rVV10 single point with Bader charges (8 atoms, 196 k-points): 24 s on 4 vCPUs (AMD EPYC)."]}}